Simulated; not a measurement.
{"formula": "Ca3Si8P14", "space_group": "P2_1/c", "property": "point defect", "of": {"defect": "S on P's site", "site": ["P", "4e", 0.4088, 0.1031, 0.2876]}, "method": {"name": "r²SCAN supercell at one k-point, searched from several starting structures in PBEsol, corrected for its size, and set against HSE06's band edges", "program": "VASP 6.6.1, with our DFT code for the band edges and the permittivity, and pydefect 0.10.1 for the correction", "known_error": "Twenty donors' levels were 0.15 eV from measured ones on average, but the seven deeper than 0.1 eV were 0.4 off and the worst 1.4; formation energies were 0.5 eV off for Schottky and Frenkel pairs, nearly all in halides, and a like calculation of neutral oxygen vacancies was 0.8 eV off."}, "notes": ["Charges from +1 to −1 were calculated, in a supercell of 100 atoms whose images lie 12.5 Å apart. There, at one mean-value k-point, away from Γ, VASP relaxed eleven defect structures with PBEsol, and then, with r²SCAN, the best at each charge that the defect held. A relaxation stops, often at its first step in the second functional, once it is predicted to gain under 4 meV more in the first or 8 meV in the second, and that gain is counted. One that runs out of steps may have up to 50 meV left. The size correction (after Kumagai and Oba) uses a static permittivity of 13.0 to 14.6 by axis. Of three sites it is on the one that is lowest at a charge of +1, by 0.60 and 0.61 eV in PBEsol. Its other charges were started only there, and on another site its levels may differ. Of the seven sites that P has, only three were calculated.", "Only the nearest neighbours are listed, so longer bonds may be left out.", "The remaining notes are on the crystal's structure and ground state.", "The gap in r²SCAN is typically 20 to 30% too narrow, by our tests."], "structure": {"cell": {"a": 12.176, "b": 13.566, "c": 6.248, "beta": 90.85}, "sites": [["Ca", "2a", 0, 0, 0], ["Ca", "4e", 0.3322, 0.1542, 0.8254], ["Si", "4e", 0.0834, 0.1872, 0.4632], ["Si", "4e", 0.111, 0.6859, 0.0417], ["Si", "4e", 0.3476, 0.5467, 0.8833], ["Si", "4e", 0.3499, 0.6879, 0.3829], ["P", "4e", 0.141, 0.0537, 0.6422], ["P", "4e", 0.1458, 0.1786, 0.129], ["P", "4e", 0.1628, 0.5471, 0.8732], ["P", "4e", 0.167, 0.6736, 0.3871], ["P", "4e", 0.4088, 0.1031, 0.2876], ["P", "4e", 0.4174, 0.5535, 0.2241], ["P", "4e", 0.4244, 0.6795, 0.7165]], "relaxed_in": "r²SCAN", "starting_structure": "a calculated one from the Materials Project"}, "values": {"host_band_gap_eV": 1.53, "stable_charges": [1, -1], "further_charges_may_be_stable": true, "transition_levels": [{"charges": "+1/-1", "above_valence_band_eV": 1.0, "below_conduction_band_eV": 0.53}], "formation_energy_with_fermi_level_at_valence_band_top_eV": {"+1": 1.03, "0": 2.05, "-1": 3.02}, "formation_energy_with_fermi_level_in_mid_gap_eV": 1.79, "growth_for_these_energies": {"favours_the_defect": "most", "chemical_potentials_from_elements_at_0_K_eV": {"S": -2.03, "P": -0.11}, "in_equilibrium_with": ["solid SiP from the Materials Project", "solid SiP₂ from the Materials Project", "solid CaS from the Materials Project"]}, "capture_of_a_carrier": {"charge_before": -1, "captures": "hole", "zero_phonon_line_eV": 0.97, "relaxation_energy_eV": 0.43, "mean_phonon_energy_meV": 29, "huang_rhys_factor": 14.8, "classical_barrier_to_nonradiative_capture_eV": 0.17, "emission_peak_if_radiative_eV": 0.54, "emission_width_at_300_K_eV": 0.37}}, "ground_state": {"method": "r²SCAN", "program": "our DFT code", "energy_above_hull_meV_per_atom": 0, "magnetic_order": "none"}, "notes_on_the_results": {"notes": ["Aligned by the mean electrostatic potential, HSE06's valence-band top lies 0.27 eV below r²SCAN's, and its conduction-band bottom 0.12 eV above r²SCAN's, whose gap is 1.13 eV with the supercell's settings. Unless it is said below, a deep level stays put while those edges move, so its depth changes by that edge's shift.", "The level (+1/−1) takes more than one electron at once, but there the charge 0 lies 0.03 eV higher, so near that a negative U isn't shown.", "At a charge of +1, it has 1 P at 2.17 Å and 1 Si at 2.21 Å, where P had 1 P at 2.22 Å and 1 Si at 2.25 Å, and lies 0.3 Å off the site. At a charge of −1, it has 1 Si at 2.11 Å, where P had 1 P at 2.22 Å and 1 Si at 2.25 Å (of which 1 P is now 3.14 Å away), and lies 0.6 Å off the site.", "At a charge of −1 the defect can capture a hole from the valence-band top, which frees 0.97 eV. The atoms then move, by 3.6 amu^½ Å in mass-weighted distance, and give 0.43 eV to phonons, so the emission peaks at 0.54 eV. Of that relaxation, 0.04 eV is the correction for the cell's size, mostly for the ions' polarisation beyond it. The motion and its forces are only those within the cell. By the forces that set off that motion, the phonons' mean energy is 29 meV, and so the Huang–Rhys factor is 15. That makes the band 0.26 eV wide at half its height in the cold, and 0.37 eV at 300 K. The two states' parabolas cross 0.17 eV up, which is the classical barrier to capture without light. Any error in HSE06's gap passes into these energies. This capture is at the level (0/−1), 0.97 eV above the valence-band top and 0.56 eV below the conduction-band bottom. That isn't among the levels above, since the state at a charge of 0 misses being stable by 0.03 eV where it comes nearest. In that state, with one unpaired electron and 80% of the atoms' spin on one P and one S, it has 1 Si at 2.13 Å, where P had 1 P at 2.22 Å and 1 Si at 2.25 Å (of which 1 P is now 2.66 Å away), and lies 0.3 Å off the site. Stiff modes rule the phonons' mean energy, so the Huang–Rhys factor is a lower bound. In our tests in GaN, this method's emission peaks were 0.15 to 0.9 eV too low."]}, "run_times": {"this_property": ["Our DFT code, r²SCAN single point (50 atoms, 12 k-points): 9 s on 16 vCPUs (AMD EPYC).", "Our DFT code, HSE06 single point with band energies (50 atoms, 6 k-points, bands at 4 k-points): 3.7 min on 32 vCPUs (AMD EPYC).", "Our DFT code, r²SCAN single point with band energies (50 atoms, 45 k-points, bands at 4 k-points): 20 s on 16 vCPUs (AMD EPYC).", "Our DFT code, r²SCAN DFPT Γ-point phonons, permittivity and Born charges with their ground state (50 atoms, 20 k-points, further k-points of its own for the field's response): 7.1 min on 16 vCPUs (AMD EPYC).", "pydefect, finite-size charge corrections, 11 runs: 2 to 3 s each on 4 vCPUs, summing to 23 s.", "Its runs, timed or not, include those on the perfect crystal, and any on an element, but not those behind its hull of competing phases."]}}